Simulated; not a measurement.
{"formula": "Ti2CoIr2CuGa2", "space_group": "P-4m2", "property": "altermagnetism and spin splitting", "method": {"name": "r²SCAN", "program": "dft", "known_error": "Its classing of a given order agreed with a second analysis for all 137 antiferromagnets in our tests, so it is as sure as the calculated order and structure."}, "notes": ["In the calculated order, spins are opposed in all of the Co–Co pairs at 4.27 Å and in none at 6.04 Å. The real crystal's pattern can be another.", "The values leave out spin–orbit coupling.", "The remaining notes are on the crystal's structure and ground state.", "r²SCAN puts the magnetic metals Cr, Fe and Co too low in energy beside many of their compounds, so one that has been made can seem unstable, most of all where that element is among its competing phases.", "r²SCAN can give a metal moments that are too large, or that the real one lacks, and can choose the wrong order."], "values": {"is_altermagnet": false, "largest_spin_moment_within_a_sphere_μB": 1.57}, "structure": {"cell": {"a": 4.266, "c": 6.047}, "sites": [["Ti", "2g", 0, 0.5, 0.2458], ["Co", "1a", 0, 0, 0], ["Ir", "1b", 0.5, 0.5, 0], ["Ir", "1d", 0, 0, 0.5], ["Cu", "1c", 0.5, 0.5, 0.5], ["Ga", "2g", 0, 0.5, 0.7512]], "relaxed_in": "r²SCAN", "starting_structure": "a calculated one from the Open Quantum Materials Database"}, "ground_state": {"method": "r²SCAN", "program": "dft", "energy_above_hull_meV_per_atom": 26, "magnetic_order": "antiferromagnetic"}, "notes_on_the_results": {"notes": ["It isn't an altermagnet, since a translation takes one spin's atoms to the other's, which makes the two spins' bands the same at every k-point. None of the orders that were searched is one."]}}